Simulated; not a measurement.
{"formula": "C4H6N2O", "space_group": "C2/c", "property": "electric field gradients and quadrupole couplings", "method": {"name": "r²SCAN+rVV10", "program": "dft", "known_error": "In our tests on 74 crystals, 83 quadrupole couplings of various elements lay typically 10% from the measured ones, and within 25% four times in five, though small ones can be far off."}, "notes": ["The gradients are for atoms at rest. Vzz is the tensor's principal value of largest size. A coupling is the size of eQVzz/h, for the isotope's tabulated quadrupole moment Q (Stone, IAEA, INDC(NDS)-0833, 2021). A site's number counts its element's sites in the structure's order.", "Our tests had no ²H, and no ¹⁴N in a molecule. Where water or a CH₃, NH₃ or NH₄ group turns, a measured coupling is an average, and can be far smaller.", "The remaining notes are on the crystal's structure and ground state.", "In a crystal of molecules, the gap in r²SCAN+rVV10 was typically 35 to 45% narrower than by G₀W₀ in our tests."], "caution": "Some of these results are doubtful; see the notes after them.", "values": {"sites": {"C1": {"Vzz_1e21_V_per_m2": 3.65, "asymmetry": 0.28}, "C2": {"Vzz_1e21_V_per_m2": -1.73, "asymmetry": 0.09}, "C3": {"Vzz_1e21_V_per_m2": -1.95, "asymmetry": 0.1}, "C4": {"Vzz_1e21_V_per_m2": -2.39, "asymmetry": 0.39}, "H1": {"Vzz_1e21_V_per_m2": 2.66, "asymmetry": 0.06, "isotope": "2H", "quadrupole_coupling_size_MHz": 0.184, "highest_NQR_line_MHz": 0.141}, "H2": {"Vzz_1e21_V_per_m2": 2.53, "asymmetry": 0.2, "isotope": "2H", "quadrupole_coupling_size_MHz": 0.175, "highest_NQR_line_MHz": 0.14}, "H3": {"Vzz_1e21_V_per_m2": 2.7, "asymmetry": 0.05, "isotope": "2H", "quadrupole_coupling_size_MHz": 0.186, "highest_NQR_line_MHz": 0.142}, "H4": {"Vzz_1e21_V_per_m2": 2.89, "asymmetry": 0.1, "isotope": "2H", "quadrupole_coupling_size_MHz": 0.2, "highest_NQR_line_MHz": 0.155}, "H5": {"Vzz_1e21_V_per_m2": 2.64, "asymmetry": 0.14, "isotope": "2H", "quadrupole_coupling_size_MHz": 0.183, "highest_NQR_line_MHz": 0.144}, "H6": {"Vzz_1e21_V_per_m2": 2.84, "asymmetry": 0.1, "isotope": "2H", "quadrupole_coupling_size_MHz": 0.196, "highest_NQR_line_MHz": 0.152}, "O": {"Vzz_1e21_V_per_m2": 15.7, "asymmetry": 0.86, "isotope": "17O", "quadrupole_coupling_size_MHz": 9.7, "highest_NQR_line_MHz": 2.62}, "N1": {"Vzz_1e21_V_per_m2": -6.53, "asymmetry": 0.22, "Vzz_axis": "at 51° to its shortest bond (to C)", "isotope": "14N", "quadrupole_coupling_size_MHz": 3.23, "highest_NQR_line_MHz": 2.6}, "N2": {"Vzz_1e21_V_per_m2": -3.23, "asymmetry": 0.78, "Vzz_axis": "at 89° to the line to its nearest atom, an H", "isotope": "14N", "quadrupole_coupling_size_MHz": 1.6, "highest_NQR_line_MHz": 1.51}}}, "structure": {"cell": {"a": 13.871, "b": 6.988, "c": 11.411, "beta": 125.31}, "sites": [["C", "8f", 0.059, 0.2276, 0.4283], ["C", "8f", 0.1094, 0.2962, 0.5763], ["C", "8f", 0.1349, 0.3145, 0.781], ["C", "8f", 0.2092, 0.4039, 0.6642], ["H", "8f", 0.0377, 0.2294, 0.1365], ["H", "8f", 0.035, 0.0576, 0.8968], ["H", "8f", 0.0875, 0.3222, 0.3774], ["H", "8f", 0.1247, 0.3006, 0.8674], ["H", "8f", 0.2086, 0.0237, 0.1122], ["H", "8f", 0.2292, 0.0327, 0.3533], ["O", "8f", 0.1, 0.0381, 0.4309], ["N", "8f", 0.0641, 0.2397, 0.6512], ["N", "8f", 0.2234, 0.4143, 0.7933]], "relaxed_in": "r²SCAN+rVV10", "starting_structure": "a measured one from the Crystallography Open Database"}, "ground_state": {"method": "r²SCAN+rVV10", "program": "dft", "energy_above_hull_meV_per_atom": 193, "magnetic_order": "none"}, "notes_on_the_results": {"notes": ["By Löwdin's projections, N1's p orbital along the axis of Vzz holds 1.53 electrons, and the two across it 1.21 each on average; N2's p orbital along the axis of Vzz holds 1.47 electrons, and the two across it 1.26 each on average. These counts move charge from anions to cations, so they compare only between sites with like neighbours, and to about 0.03 electron. In our tests such counts followed large changes of a gradient, but not always those of about 10%.", "Where the asymmetry is near 1, Vzz's sign and axis say little.", "The remaining notes are on the crystal's structure and ground state.", "Its volume ends 5% smaller than in the measured structure from which it began. The calculation leaves out thermal and zero-point expansion."]}, "run_times": {"this_property": ["r²SCAN+rVV10 single point with electric field gradients (52 atoms, 100 k-points): 10 s on 16 vCPUs (AMD EPYC).", "r²SCAN+rVV10 single point (52 atoms, 100 k-points): 29 s on 16 vCPUs (Intel Xeon).", "Together these used 10 vCPU-minutes."]}}